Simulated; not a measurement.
{"material": "amorphous La₀.₉Lu₀.₁O₀.₉₁N₀.₃₉ on GaP", "family": "amorphous insulators on silicon, germanium and other cubic channels", "design": {"channel": "GaP", "host": "La", "guest": "Lu", "share": 0.1, "nitrogen": 0.3}, "what": "one periodic stack of amorphous La₀.₉Lu₀.₁O₀.₉₁N₀.₃₉ and GaP(001), with two interfaces", "formula": "Ga48La43Lu5N22O51P40", "method": "A stack is periodic, with two abrupt interfaces on GaP(001), and has no native oxide, interlayer, hydrogen or fixed charge. Both of the channel's faces end in Ga. The insulator has just enough extra anions to take the electrons of the faces' cut bonds. The insulator was melted and quenched between the faces by the learned potential PET-MAD, with every mass set to 25 u, under restraints that keep the channel whole, its back bonds free of anions, the anions apart and the film unpolarised. Then r²SCAN relaxed it for up to about eight steps at one k-point, with the channel's inner planes held, and lined up the two sides by the potentials at their atoms. The insulator's edges are medians over 6 cells of the glass alone, which PET-MAD quenched and r²SCAN relaxed. They are from PBE0 with 1/ε∞ of exact exchange, in one snapshot of PET-MAD's zero-point and 300 K vibrations. The channel's edges are HSE06's at r²SCAN's lattice, with the valence edge raised as spin–orbit coupling raises r²SCAN's. The code is our DFT code, but for the channel's lattice and spin–orbit shift and the glass's ε∞, which are VASP's.", "check_against_measurements": {"summary": "This method failed its check, against internal photoemission from one group on 12 channels and photoemission from seven groups on silicon. Between channels, a change in the insulator's conduction edge over the channel's valence edge was 0.68 eV off (root mean square), where 0.5 was allowed and predicting no change gives 0.70. A change of insulator was 0.69 eV off for electrons, against 0.64, and 0.87 for holes, against 0.92. Without silica, both were about twice as far off as predicting no change. Against internal photoemission, the conduction edges of insulators other than silica lay 0.5 eV too low on silicon, on average, and 0.5 eV too high on germanium. Barriers for holes were 0.7 eV too high on average, and Al₂O₃'s and HfO₂'s on silicon 0.9 to 2.3 eV too high. Nine of the alloy channels weren't compared, SiGe among them. The channel's gap, which the barrier for electrons subtracts, is unchecked, as are the density, the permittivity and the bonds.", "properties": {}}, "caveats": ["The potential feels no long-range field, and it sets where the ions near the interface end up, and so the interface's dipole. Melting eight pairs again in r²SCAN moved their mean barriers by up to 0.7 eV, and the standard errors leave that out.", "A stack has a gap if r²SCAN gives it over 0.3 eV at its one k-point. The others are averaged in, and the mean is unsound if they are the majority.", "By our own rule, a cell is partly crystallised if its cations' strongest Bragg peak is over half a perfect crystal's. Glassy ones have 0.15 to 0.4 of it, and some lie between.", "The hybrid's gaps of these glasses can miss those of real films by about 2 eV either way. Silica's is 9.9 eV against a measured 8.9 (Afanas'ev and Stesmans, 2000)."], "this_stack": {"electron_barrier_ev": 0.492, "hole_barrier_ev": 0.394, "r2scan_gap_at_one_k_point_ev": 1.364}, "mean_of_all_stacks": {"electron_barrier_ev": 0.329, "hole_barrier_ev": 0.557, "percent_with_a_gap": 100.0}, "partly_crystallised": false, "strongest_bragg_peak_of_the_cations": 0.299, "mean_atom_of_the_channel_faces": {"bonds_to_insulator_anions": 1.875, "bonds_to_insulator_cations": 0.0, "bonds_along_the_face": 0.0, "share_with_under_four_bonds": 0.188}, "largest_force_left_ev_angstrom": 0.26, "quench_ps": 13.8, "structure_from_learned_potential": {"lattice_angstrom": [[10.9, 0.0, 0.0], [0.0, 10.9, 0.0], [0.0, 0.0, 34.609]], "sites_fractional": [["Ga", 0.0717, 0.0552, 0.4005], ["Ga", 0.2853, 0.278, 0.3968], ["Ga", 0.9606, 0.4617, 0.3931], ["Ga", 0.3219, 0.8003, 0.4013], ["Ga", 0.5279, 0.0356, 0.3865], ["Ga", 0.7327, 0.2481, 0.3898], ["Ga", 0.4851, 0.4943, 0.3925], ["Ga", 0.7258, 0.7111, 0.3937], ["P", 0.1277, 0.378, 0.358], ["P", 0.3798, 0.1402, 0.3519], ["P", 0.1446, 0.8819, 0.3644], ["P", 0.3772, 0.6394, 0.3556], ["P", 0.6215, 0.3823, 0.352], ["P", 0.891, 0.1244, 0.359], ["P", 0.6321, 0.8709, 0.3548], ["P", 0.8741, 0.6189, 0.3552], ["Ga", 0.0043, 0.2521, 0.3162], ["Ga", 0.256, 0.0054, 0.3156], ["Ga", 0.0042, 0.7532, 0.3164], ["Ga", 0.249, 0.5065, 0.3168], ["Ga", 0.5038, 0.2559, 0.3125], ["Ga", 0.7608, 0.0009, 0.3169], ["Ga", 0.5033, 0.753, 0.3142], ["Ga", 0.7486, 0.5, 0.3131], ["P", 0.125, 0.125, 0.2756], ["P", 0.375, 0.375, 0.2756], ["P", 0.125, 0.625, 0.2756], ["P", 0.375, 0.875, 0.2756], ["P", 0.625, 0.125, 0.2756], ["P", 0.875, 0.375, 0.2756], ["P", 0.625, 0.625, 0.2756], ["P", 0.875, 0.875, 0.2756], ["Ga", 0.0, 0.0, 0.2362], ["Ga", 0.25, 0.25, 0.2362], ["Ga", 0.0, 0.5, 0.2362], ["Ga", 0.25, 0.75, 0.2362], ["Ga", 0.5, 0.0, 0.2362], ["Ga", 0.75, 0.25, 0.2362], ["Ga", 0.5, 0.5, 0.2362], ["Ga", 0.75, 0.75, 0.2362], ["P", 0.125, 0.375, 0.1968], ["P", 0.375, 0.125, 0.1968], ["P", 0.125, 0.875, 0.1968], ["P", 0.375, 0.625, 0.1968], ["P", 0.625, 0.375, 0.1968], ["P", 0.875, 0.125, 0.1968], ["P", 0.625, 0.875, 0.1968], ["P", 0.875, 0.625, 0.1968], ["Ga", 0.0, 0.25, 0.1575], ["Ga", 0.25, 0.0, 0.1575], ["Ga", 0.0, 0.75, 0.1575], ["Ga", 0.25, 0.5, 0.1575], ["Ga", 0.5, 0.25, 0.1575], ["Ga", 0.75, 0.0, 0.1575], ["Ga", 0.5, 0.75, 0.1575], ["Ga", 0.75, 0.5, 0.1575], ["P", 0.125, 0.125, 0.1181], ["P", 0.375, 0.375, 0.1181], ["P", 0.125, 0.625, 0.1181], ["P", 0.375, 0.875, 0.1181], ["P", 0.625, 0.125, 0.1181], ["P", 0.875, 0.375, 0.1181], ["P", 0.625, 0.625, 0.1181], ["P", 0.875, 0.875, 0.1181], ["Ga", 0.9957, 0.0063, 0.0759], ["Ga", 0.2456, 0.2502, 0.075], ["Ga", 0.9994, 0.4965, 0.0763], ["Ga", 0.2521, 0.749, 0.079], ["Ga", 0.5018, 0.9978, 0.079], ["Ga", 0.7498, 0.247, 0.0765], ["Ga", 0.4959, 0.4987, 0.0791], ["Ga", 0.7542, 0.749, 0.0775], ["P", 0.1132, 0.3702, 0.0325], ["P", 0.3737, 0.1126, 0.0384], ["P", 0.1224, 0.8694, 0.0381], ["P", 0.3744, 0.622, 0.04], ["P", 0.6082, 0.3659, 0.0395], ["P", 0.87, 0.1277, 0.0326], ["P", 0.6228, 0.8694, 0.0405], ["P", 0.8747, 0.6236, 0.0363], ["Ga", 0.9225, 0.2931, 0.981], ["Ga", 0.2833, 0.9485, 0.0002], ["Ga", 0.0568, 0.6988, 0.0], ["Ga", 0.2143, 0.5398, 0.0022], ["Ga", 0.5154, 0.2137, 0.9971], ["Ga", 0.7206, 0.0016, 0.9968], ["Ga", 0.5052, 0.7414, 0.9988], ["Ga", 0.7216, 0.4996, 0.0018], ["O", 0.3122, 0.1718, 0.5229], ["La", 0.0444, 0.8504, 0.7365], ["O", 0.6935, 0.1053, 0.5695], ["La", 0.5581, 0.8133, 0.456], ["N", 0.4756, 0.3826, 0.8114], ["N", 0.8011, 0.2383, 0.8418], ["La", 0.6471, 0.8944, 0.5538], ["La", 0.7322, 0.2257, 0.916], ["N", 0.1438, 0.6703, 0.8531], ["La", 0.1127, 0.1567, 0.4962], ["La", 0.2783, 0.3302, 0.6654], ["N", 0.4405, 0.6124, 0.8854], ["La", 0.6566, 0.4724, 0.839], ["La", 0.3138, 0.0116, 0.5721], ["N", 0.9781, 0.2035, 0.9367], ["Lu", 0.9034, 0.3916, 0.4779], ["O", 0.9017, 0.2097, 0.7292], ["La", 0.5593, 0.7776, 0.8603], ["La", 0.8693, 0.3056, 0.6677], ["La", 0.6607, 0.0709, 0.8216], ["N", 0.6327, 0.1342, 0.4183], ["O", 0.6445, 0.3125, 0.6758], ["O", 0.5472, 0.7044, 0.511], ["La", 0.349, 0.5567, 0.8257], ["O", 0.5813, 0.0867, 0.8838], ["La", 0.3832, 0.3562, 0.5662], ["O", 0.7648, 0.4638, 0.5165], ["N", 0.0757, 0.364, 0.6869], ["O", 0.8252, 0.1086, 0.6509], ["La", 0.5079, 0.3103, 0.7479], ["O", 0.3284, 0.202, 0.7225], ["La", 0.5754, 0.1513, 0.6285], ["O", 0.2679, 0.5053, 0.9513], ["La", 0.5568, 0.4912, 0.6526], ["O", 0.5866, 0.3608, 0.5893], ["O", 0.7277, 0.6255, 0.6291], ["O", 0.6427, 0.9836, 0.4905], ["O", 0.025, 0.3641, 0.7918], ["O", 0.1975, 0.5707, 0.7678], ["O", 0.5486, 0.2944, 0.5086], ["O", 0.3738, 0.7892, 0.6717], ["O", 0.1049, 0.0556, 0.8004], ["O", 0.4194, 0.2636, 0.9534], ["O", 0.3602, 0.5298, 0.5133], ["O", 0.4171, 0.4596, 0.7062], ["La", 0.7172, 0.6997, 0.7616], ["La", 0.379, 0.6662, 0.7329], ["La", 0.4387, 0.0198, 0.9318], ["N", 0.8025, 0.4045, 0.9635], ["Lu", 0.0561, 0.5608, 0.8099], ["N", 0.2202, 0.2408, 0.8799], ["La", 0.0265, 0.1748, 0.8576], ["O", 0.2217, 0.0443, 0.9576], ["La", 0.4627, 0.1206, 0.4788], ["O", 0.7654, 0.6869, 0.8786], ["N", 0.0114, 0.6498, 0.5973], ["O", 0.8573, 0.3217, 0.594], ["O", 0.5156, 0.936, 0.6024], ["O", 0.2837, 0.8609, 0.7529], ["O", 0.421, 0.9375, 0.4181], ["O", 0.8498, 0.3493, 0.4178], ["La", 0.0053, 0.987, 0.9509], ["La", 0.0073, 0.7649, 0.4386], ["O", 0.8548, 0.2088, 0.5], ["O", 0.5884, 0.3635, 0.893], ["La", 0.8073, 0.6945, 0.9449], ["O", 0.1257, 0.7212, 0.4913], ["N", 0.8288, 0.8426, 0.7103], ["O", 0.7908, 0.7991, 0.4365], ["O", 0.6056, 0.6079, 0.4204], ["La", 0.3315, 0.9935, 0.7026], ["O", 0.8031, 0.9039, 0.9594], ["La", 0.423, 0.2368, 0.8586], ["O", 0.3436, 0.7214, 0.4485], ["La", 0.8447, 0.528, 0.5802], ["N", 0.6192, 0.108, 0.969], ["N", 0.5063, 0.6865, 0.8003], ["O", 0.5601, 0.0081, 0.6852], ["La", 0.8965, 0.7651, 0.6462], ["N", 0.0881, 0.3606, 0.4946], ["O", 0.9964, 0.5456, 0.4391], ["La", 0.2503, 0.7125, 0.9123], ["O", 0.1238, 0.0254, 0.7078], ["O", 0.7407, 0.871, 0.8164], ["O", 0.6749, 0.1776, 0.7638], ["O", 0.4063, 0.9262, 0.5124], ["N", 0.3653, 0.1872, 0.6144], ["La", 0.7594, 0.0469, 0.7139], ["N", 0.0821, 0.7045, 0.6855], ["La", 0.2093, 0.5007, 0.4651], ["La", 0.2216, 0.6641, 0.6285], ["Lu", 0.3352, 0.7378, 0.5144], ["O", 0.0095, 0.9865, 0.4471], ["O", 0.4333, 0.0766, 0.8108], ["O", 0.251, 0.7887, 0.5694], ["Lu", 0.834, 0.3058, 0.7816], ["O", 0.9917, 0.9736, 0.8832], ["La", 0.2815, 0.9406, 0.8172], ["N", 0.3831, 0.395, 0.4258], ["O", 0.3701, 0.8812, 0.8787], ["Lu", 0.707, 0.2835, 0.5454], ["O", 0.9513, 0.7037, 0.7853], ["N", 0.6197, 0.6258, 0.9744], ["La", 0.578, 0.8149, 0.6584], ["N", 0.3909, 0.8425, 0.9708], ["O", 0.0903, 0.0249, 0.5543], ["N", 0.3487, 0.4883, 0.6216], ["O", 0.5785, 0.6724, 0.7073], ["N", 0.751, 0.4831, 0.776], ["N", 0.8484, 0.8781, 0.5818], ["La", 0.0372, 0.5335, 0.7221], ["La", 0.7999, 0.0562, 0.4557], ["La", 0.4851, 0.4829, 0.9394], ["O", 0.1829, 0.1637, 0.4245], ["La", 0.2015, 0.2742, 0.945], ["O", 0.0285, 0.7545, 0.9487], ["La", 0.5537, 0.497, 0.4854], ["La", 0.9032, 0.0851, 0.5883], ["La", 0.1122, 0.2031, 0.7472], ["La", 0.039, 0.8034, 0.5503], ["La", 0.9217, 0.809, 0.8487]]}, "structure_after_r2scan": {"lattice_angstrom": [[10.9, 0.0, 0.0], [0.0, 10.9, 0.0], [0.0, 0.0, 34.609]], "sites_fractional": [["Ga", 0.069, 0.0543, 0.4016], ["Ga", 0.2817, 0.2775, 0.3972], ["Ga", 0.9584, 0.4605, 0.3926], ["Ga", 0.3173, 0.7996, 0.4013], ["Ga", 0.5268, 0.0329, 0.3865], ["Ga", 0.7316, 0.2459, 0.3893], ["Ga", 0.4815, 0.4935, 0.393], ["Ga", 0.7244, 0.7084, 0.3944], ["P", 0.1261, 0.3768, 0.3575], ["P", 0.3791, 0.14, 0.3525], ["P", 0.1442, 0.8847, 0.3636], ["P", 0.3755, 0.639, 0.3558], ["P", 0.6193, 0.382, 0.3524], ["P", 0.8904, 0.1241, 0.3588], ["P", 0.6318, 0.8689, 0.3549], ["P", 0.8717, 0.6179, 0.3548], ["Ga", 0.0036, 0.2511, 0.316], ["Ga", 0.2564, 0.0058, 0.3156], ["Ga", 0.0044, 0.7537, 0.317], ["Ga", 0.2484, 0.5061, 0.3168], ["Ga", 0.5029, 0.2553, 0.3126], ["Ga", 0.7602, 0.9999, 0.317], ["Ga", 0.5026, 0.7522, 0.3143], ["Ga", 0.7471, 0.4989, 0.3131], ["P", 0.125, 0.125, 0.2756], ["P", 0.375, 0.375, 0.2756], ["P", 0.125, 0.625, 0.2756], ["P", 0.375, 0.875, 0.2756], ["P", 0.625, 0.125, 0.2756], ["P", 0.875, 0.375, 0.2756], ["P", 0.625, 0.625, 0.2756], ["P", 0.875, 0.875, 0.2756], ["Ga", 0.0, 0.0, 0.2362], ["Ga", 0.25, 0.25, 0.2362], ["Ga", 0.0, 0.5, 0.2362], ["Ga", 0.25, 0.75, 0.2362], ["Ga", 0.5, 0.0, 0.2362], ["Ga", 0.75, 0.25, 0.2362], ["Ga", 0.5, 0.5, 0.2362], ["Ga", 0.75, 0.75, 0.2362], ["P", 0.125, 0.375, 0.1968], ["P", 0.375, 0.125, 0.1968], ["P", 0.125, 0.875, 0.1968], ["P", 0.375, 0.625, 0.1968], ["P", 0.625, 0.375, 0.1968], ["P", 0.875, 0.125, 0.1968], ["P", 0.625, 0.875, 0.1968], ["P", 0.875, 0.625, 0.1968], ["Ga", 0.0, 0.25, 0.1575], ["Ga", 0.25, 0.0, 0.1575], ["Ga", 0.0, 0.75, 0.1575], ["Ga", 0.25, 0.5, 0.1575], ["Ga", 0.5, 0.25, 0.1575], ["Ga", 0.75, 0.0, 0.1575], ["Ga", 0.5, 0.75, 0.1575], ["Ga", 0.75, 0.5, 0.1575], ["P", 0.125, 0.125, 0.1181], ["P", 0.375, 0.375, 0.1181], ["P", 0.125, 0.625, 0.1181], ["P", 0.375, 0.875, 0.1181], ["P", 0.625, 0.125, 0.1181], ["P", 0.875, 0.375, 0.1181], ["P", 0.625, 0.625, 0.1181], ["P", 0.875, 0.875, 0.1181], ["Ga", 0.9913, 0.0117, 0.0767], ["Ga", 0.2458, 0.2508, 0.0754], ["Ga", 0.0006, 0.4965, 0.0776], ["Ga", 0.2498, 0.7497, 0.0801], ["Ga", 0.5008, 0.9991, 0.0785], ["Ga", 0.7488, 0.2472, 0.0762], ["Ga", 0.4964, 0.4981, 0.0793], ["Ga", 0.7492, 0.7532, 0.079], ["P", 0.1048, 0.3671, 0.0325], ["P", 0.3732, 0.1143, 0.0383], ["P", 0.1253, 0.8765, 0.0401], ["P", 0.3771, 0.6294, 0.0406], ["P", 0.6058, 0.363, 0.0392], ["P", 0.8674, 0.1298, 0.0325], ["P", 0.6216, 0.8705, 0.0404], ["P", 0.8646, 0.6185, 0.0398], ["Ga", 0.9153, 0.2946, 0.9798], ["Ga", 0.2839, 0.9519, 0.9998], ["Ga", 0.006, 0.7378, 0.0078], ["Ga", 0.2398, 0.5094, 0.0073], ["Ga", 0.5158, 0.2098, 0.9951], ["Ga", 0.7233, 0.9971, 0.9958], ["Ga", 0.5071, 0.7457, 0.9968], ["Ga", 0.7134, 0.4993, 0.0016], ["O", 0.3043, 0.1693, 0.5228], ["La", 0.0414, 0.8525, 0.7363], ["O", 0.6911, 0.0983, 0.5689], ["La", 0.5544, 0.8111, 0.4561], ["N", 0.4629, 0.3872, 0.8085], ["N", 0.8018, 0.2087, 0.8432], ["La", 0.6394, 0.8913, 0.5542], ["La", 0.7285, 0.2264, 0.911], ["N", 0.0829, 0.6455, 0.8587], ["La", 0.102, 0.1567, 0.4986], ["La", 0.2674, 0.3284, 0.664], ["N", 0.4063, 0.6063, 0.8849], ["La", 0.6347, 0.4947, 0.8351], ["La", 0.3073, 0.0102, 0.572], ["N", 0.9711, 0.2032, 0.9369], ["Lu", 0.8972, 0.3896, 0.4774], ["O", 0.8875, 0.2237, 0.729], ["La", 0.5292, 0.77, 0.8592], ["La", 0.8553, 0.3191, 0.666], ["La", 0.6543, 0.0603, 0.8206], ["N", 0.6302, 0.1332, 0.4177], ["O", 0.6249, 0.3046, 0.6793], ["O", 0.5418, 0.7028, 0.5109], ["La", 0.3146, 0.542, 0.8238], ["O", 0.572, 0.0865, 0.8821], ["La", 0.3786, 0.3537, 0.5667], ["O", 0.7604, 0.4597, 0.5164], ["N", 0.0631, 0.3681, 0.684], ["O", 0.8075, 0.1165, 0.6522], ["La", 0.4843, 0.2852, 0.7479], ["O", 0.3097, 0.1909, 0.7202], ["La", 0.568, 0.1475, 0.6289], ["O", 0.2579, 0.5069, 0.9554], ["La", 0.5499, 0.4844, 0.6555], ["O", 0.5811, 0.346, 0.5903], ["O", 0.7657, 0.5694, 0.6369], ["O", 0.6391, 0.9793, 0.4896], ["O", 0.0201, 0.3315, 0.7982], ["O", 0.1685, 0.5615, 0.77], ["O", 0.5443, 0.2908, 0.5083], ["O", 0.3747, 0.7839, 0.671], ["O", 0.0957, 0.0431, 0.7961], ["O", 0.418, 0.2681, 0.9533], ["O", 0.357, 0.5281, 0.5137], ["O", 0.4036, 0.4521, 0.7074], ["La", 0.7266, 0.7111, 0.7609], ["La", 0.3766, 0.6607, 0.7335], ["La", 0.4272, 0.0189, 0.9286], ["N", 0.8084, 0.4192, 0.9633], ["Lu", 0.005, 0.5422, 0.8092], ["N", 0.2226, 0.2323, 0.8793], ["La", 0.0267, 0.1688, 0.8523], ["O", 0.2167, 0.0475, 0.9587], ["La", 0.4559, 0.1184, 0.4789], ["O", 0.7398, 0.684, 0.8791], ["N", 0.0186, 0.6482, 0.5965], ["O", 0.8585, 0.3064, 0.5918], ["O", 0.5103, 0.9325, 0.6035], ["O", 0.2777, 0.864, 0.7491], ["O", 0.418, 0.9354, 0.4179], ["O", 0.8465, 0.3498, 0.4169], ["La", 0.0025, 0.9904, 0.9477], ["La", 0.006, 0.7615, 0.4395], ["O", 0.8532, 0.2052, 0.4979], ["O", 0.5899, 0.3752, 0.8901], ["La", 0.8097, 0.6696, 0.9404], ["O", 0.1188, 0.7157, 0.492], ["N", 0.8162, 0.843, 0.7102], ["O", 0.7898, 0.7959, 0.437], ["O", 0.603, 0.6062, 0.4207], ["La", 0.3132, 0.9884, 0.6954], ["O", 0.8159, 0.8862, 0.9648], ["La", 0.4225, 0.2424, 0.8568], ["O", 0.3351, 0.7205, 0.4484], ["La", 0.8648, 0.5148, 0.5794], ["N", 0.62, 0.1028, 0.9675], ["N", 0.4747, 0.6789, 0.8017], ["O", 0.5492, 0.0066, 0.6877], ["La", 0.8928, 0.7487, 0.6472], ["N", 0.0789, 0.3614, 0.4975], ["O", 0.9961, 0.5417, 0.4386], ["La", 0.2201, 0.7044, 0.91], ["O", 0.1054, 0.0263, 0.7035], ["O", 0.724, 0.8589, 0.8127], ["O", 0.6685, 0.1808, 0.7655], ["O", 0.4023, 0.9246, 0.512], ["N", 0.3555, 0.1807, 0.6152], ["La", 0.7524, 0.0539, 0.7142], ["N", 0.0816, 0.7051, 0.6848], ["La", 0.204, 0.4952, 0.4669], ["La", 0.2225, 0.6622, 0.6277], ["Lu", 0.3301, 0.7363, 0.5142], ["O", 0.0075, 0.9851, 0.4476], ["O", 0.4299, 0.0937, 0.8056], ["O", 0.2459, 0.7901, 0.5686], ["Lu", 0.8263, 0.3012, 0.7852], ["O", 0.9941, 0.9619, 0.8829], ["La", 0.2818, 0.9508, 0.8116], ["N", 0.3792, 0.3942, 0.4261], ["O", 0.3483, 0.8824, 0.8759], ["Lu", 0.7042, 0.2774, 0.5456], ["O", 0.9455, 0.7193, 0.7838], ["N", 0.617, 0.6254, 0.9734], ["La", 0.5771, 0.8183, 0.6614], ["N", 0.3899, 0.8462, 0.9705], ["O", 0.082, 0.0227, 0.5564], ["N", 0.3478, 0.4842, 0.6214], ["O", 0.5768, 0.6646, 0.7079], ["N", 0.7981, 0.4993, 0.7885], ["N", 0.8372, 0.8661, 0.5849], ["La", 0.0294, 0.5371, 0.7197], ["La", 0.7958, 0.0526, 0.4551], ["La", 0.4779, 0.4862, 0.9365], ["O", 0.1787, 0.1645, 0.4253], ["La", 0.1949, 0.2734, 0.9419], ["O", 0.0338, 0.7305, 0.9567], ["La", 0.5512, 0.4947, 0.4862], ["La", 0.8953, 0.077, 0.5925], ["La", 0.097, 0.2018, 0.7435], ["La", 0.0331, 0.8009, 0.5512], ["La", 0.9131, 0.8017, 0.8474]]}, "definitions": "The barrier for holes is the channel's valence edge less the insulator's, and that for electrons is the insulator's conduction edge less the channel's. By our own rule, the glass's valence edge passes over one filled level for every 20 anions, which in oxides usually puts it 0.2 to 0.7 eV under the highest, and with nitrogen can put it further. Its conduction edge passes over up to as many empty levels that are spread over fewer than ten atoms.", "run_times": ["r²SCAN and HSE06 on the channel's crystal in our DFT code (8 atoms): 15 s on 16 vCPUs (AMD EPYC).", "melt, quench and vibrations of the glass with PET-MAD, 6 runs (92 atoms): 1,698 to 2,398 s each on 4 vCPUs (AMD EPYC).", "r²SCAN relaxation of the glass in our DFT code, 6 runs (92 atoms): 297 to 1,045 s each on 16 vCPUs (AMD EPYC).", "levels of the glass in our DFT code, once with HSE06 and twice with dielectric-dependent PBE0, 6 runs (92 atoms): 598 to 1,269 s each on 16 vCPUs (AMD EPYC, Intel Xeon).", "melt and quench of the insulator on the channel with PET-MAD, 10 runs (209 atoms): 446 to 1,494 s each on 16 vCPUs (AMD EPYC, Intel Xeon).", "r²SCAN relaxation of the stack in our DFT code, 10 runs (209 atoms): 234 to 808 s each on 16 vCPUs (AMD EPYC, Intel Xeon)."]}